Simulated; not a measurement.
{"material": "amorphous Zn₅₂Ga₂₄Al₁₇Zr₇ oxide", "family": "amorphous oxide semiconductors", "design": {"base": "Zn", "second": "Al", "second_percent": 17, "third": "Ga", "third_percent": 24, "fourth": "Zr", "fourth_percent": 7}, "nominal_atomic_percent": {"Al": 7.47, "Ga": 10.55, "O": 56.04, "Zn": 22.86, "Zr": 3.08}, "method": "One cell of this glass, which learned potentials quenched from the melt and DFT then relaxed. One cell's values scatter about the glass's. Springs kept the hot anions from pairing. So fast a quench leaves more disorder than a real glass has, and the composition may really crystallise or unmix. VASP then calculated the cells in r²SCAN+rVV10 at one k-point, without spin. A learned potential proposes how the ions follow a strain or a field, and directions in which it slides are pinned. That can leave one cell's modulus a fifth too high. The moduli are Voigt's averages, an upper bound. Neighbours are counted within 1.32 times the cation's usual distance to its three nearest anions, and their means are over the cations. The mean bond length averages each kind of bond's median. The formation energy is from the elements' crystals and molecules, with no correction. The electrons' responses are plain r²SCAN's. The spectrum is of independent electrons on a finer mesh, with the empty bands raised by HSE06's shift. Tauc's line is fitted where α is 30,000 to 200,000 per cm, and no gap is given where it ends well below the cells' lowest transitions. The index is at 633 nm, from ε∞ in a finite field, with that spectrum's dispersion.", "check_against_measurements": {"summary": "Against measurements on dense films and bulk glasses of oxides and oxynitrides, this method's mean error, and its root-mean-square error in a change, were: density 1% low and 5% (45 cases); Young's modulus 18% low and 21% (29 cases); index 1% high and 3% (34 cases); dielectric constant κ 3% low and 37% (76 cases); Tauc gap 13% low and 23% (31 cases, and 1 with no value). Over amorphous materials of all sorts, they were 1% high and 2% for 50 bond lengths, and 1% high and 13% for 53 coordination numbers. No formation energy or thermal conductivity was compared.", "properties": {"density": {"bar": "met", "least_change_taken_as_resolved": "12%"}, "Young's modulus": {"bar": "missed, with an error in a change of 21% (23% among films), against a bar of 11% and 64% for predicting no change", "least_change_taken_as_resolved": "26%"}, "refractive index": {"bar": "missed, with an error in a change of 4.1% among films, against a bar of 3.5% and 19% for predicting no change", "least_change_taken_as_resolved": "7%"}, "dielectric constant κ": {"bar": "missed, with an error in a change of 37% (45% among films), against a bar of 15% and 90% for predicting no change", "least_change_taken_as_resolved": "57%"}, "mean bond length": {"bar": "missed, with an error in a change of 2.7% among films, against a bar of 2% and 22% for predicting no change", "least_change_taken_as_resolved": "4%"}, "mean coordination number": {"bar": "missed, with an error in a change of 13% (15% among films), against a bar of 10% and 69% for predicting no change", "least_change_taken_as_resolved": "17%"}}}, "atoms_in_the_cell": {"Al": 8, "Ga": 10, "O": 56, "Zn": 23, "Zr": 3}, "density_g_per_cm3": 4.835, "youngs_modulus_gpa": 100.146, "mean_coordination": 4.273, "mean_bond_length_angstrom": 1.934, "formation_energy_ev_per_atom": -2.18, "static_dielectric_constant": 10.955, "refractive_index": 1.892, "bulk_modulus_gpa": 93.059, "shear_modulus_gpa": 37.915, "electronic_dielectric_constant": 3.467, "hse06_gap_between_levels_at_gamma_ev": 3.551, "failures": [], "structure_from_the_learned_potential": {"cubic_cell_side_angstrom": 10.741, "positions_angstrom": {"Al": [[8.627, 4.69, 9.461], [0.577, 0.232, 1.814], [2.522, 1.384, 8.973], [2.36, 9.069, 8.293], [3.207, 2.104, 6.193], [0.152, 6.926, 8.469], [10.494, 5.152, 2.21], [3.89, 3.544, 0.12]], "Ga": [[3.97, 5.334, 6.463], [8.758, 10.402, 7.137], [7.942, 2.542, 3.736], [4.683, 9.197, 10.295], [7.742, 2.611, 7.119], [10.728, 8.167, 5.924], [1.331, 8.054, 2.943], [9.06, 10.299, 4.117], [5.638, 0.914, 4.047], [1.424, 4.118, 7.793]], "O": [[0.639, 6.654, 1.745], [5.176, 10.552, 2.556], [8.083, 3.413, 5.379], [7.321, 0.503, 0.374], [6.52, 1.455, 7.867], [9.84, 9.789, 5.751], [10.547, 0.894, 0.391], [1.769, 10.544, 9.015], [4.253, 0.257, 10.466], [2.636, 6.369, 5.728], [2.076, 1.009, 2.392], [0.921, 9.299, 1.576], [9.153, 1.455, 7.008], [5.186, 10.426, 5.305], [0.184, 4.094, 6.414], [3.198, 8.199, 9.684], [7.164, 5.27, 10.394], [3.07, 7.702, 2.087], [8.237, 8.469, 0.562], [8.899, 5.957, 1.838], [5.327, 3.132, 9.954], [1.1, 8.248, 7.384], [7.836, 4.317, 7.867], [5.51, 8.134, 0.843], [8.569, 3.155, 2.155], [4.294, 2.108, 4.828], [4.744, 5.814, 8.039], [10.389, 5.018, 4.009], [9.963, 6.71, 6.841], [7.943, 6.401, 4.752], [2.988, 3.767, 6.819], [2.348, 9.161, 4.21], [10.455, 0.379, 3.339], [7.187, 9.628, 6.665], [2.615, 4.155, 3.754], [7.701, 0.801, 4.31], [9.657, 6.071, 9.464], [3.742, 5.288, 0.139], [3.734, 9.179, 7.212], [10.649, 7.812, 4.131], [1.065, 2.396, 8.372], [1.671, 1.464, 5.645], [2.553, 2.547, 10.301], [5.73, 5.319, 2.489], [0.544, 3.81, 1.418], [1.529, 5.721, 8.611], [9.263, 9.82, 8.745], [6.167, 2.508, 3.212], [3.955, 2.901, 1.755], [9.272, 3.204, 10.053], [5.091, 7.857, 4.44], [3.729, 1.24, 7.653], [7.89, 9.025, 3.401], [5.988, 9.481, 9.036], [0.435, 8.093, 9.862], [5.206, 4.847, 5.227]], "Zn": [[6.92, 9.702, 1.714], [6.593, 8.947, 4.981], [0.148, 1.997, 6.608], [1.929, 2.985, 2.378], [7.766, 9.725, 9.855], [7.4, 4.64, 1.611], [5.965, 1.35, 9.952], [3.409, 8.153, 5.595], [8.72, 1.864, 0.621], [4.138, 8.987, 3.102], [1.619, 0.207, 4.269], [8.888, 7.303, 3.269], [1.42, 5.044, 4.93], [7.022, 7.076, 0.156], [0.437, 2.808, 10.46], [0.053, 10.102, 9.836], [6.115, 6.247, 4.249], [3.313, 6.219, 9.268], [9.837, 7.267, 0.393], [1.853, 7.878, 0.447], [4.421, 6.453, 1.51], [3.836, 0.909, 1.495], [5.928, 4.601, 8.899]], "Zr": [[4.584, 3.783, 3.584], [9.199, 5.154, 5.672], [5.364, 10.51, 7.311]]}}, "structure_relaxed_by_dft": {"cubic_cell_side_angstrom": 10.72, "positions_angstrom": {"Al": [[8.608, 4.697, 9.436], [0.575, 0.237, 1.811], [2.524, 1.379, 8.951], [2.349, 9.038, 8.303], [3.206, 2.1, 6.171], [0.151, 6.919, 8.46], [10.435, 5.121, 2.203], [3.887, 3.551, 0.115]], "Ga": [[3.955, 5.318, 6.429], [8.737, 10.383, 7.123], [7.934, 2.549, 3.727], [4.688, 9.166, 10.279], [7.707, 2.612, 7.105], [10.706, 8.147, 5.917], [1.329, 8.026, 2.944], [9.045, 10.28, 4.11], [5.647, 0.903, 4.037], [1.412, 4.105, 7.78]], "O": [[0.62, 6.626, 1.746], [5.171, 10.528, 2.54], [8.033, 3.42, 5.371], [7.309, 0.519, 0.379], [6.497, 1.442, 7.861], [9.837, 9.783, 5.74], [10.53, 0.901, 0.387], [1.776, 10.521, 9.013], [4.25, 0.254, 10.433], [2.608, 6.348, 5.706], [2.078, 0.999, 2.386], [0.904, 9.277, 1.578], [9.122, 1.459, 6.99], [5.174, 10.385, 5.294], [0.156, 4.09, 6.409], [3.2, 8.172, 9.679], [7.146, 5.267, 10.365], [3.066, 7.683, 2.088], [8.26, 8.483, 0.568], [8.849, 5.948, 1.824], [5.329, 3.145, 9.934], [1.108, 8.219, 7.373], [7.832, 4.339, 7.833], [5.527, 8.108, 0.853], [8.581, 3.165, 2.148], [4.301, 2.096, 4.815], [4.742, 5.829, 7.997], [10.329, 4.999, 4.002], [9.922, 6.706, 6.851], [7.921, 6.421, 4.759], [2.987, 3.752, 6.819], [2.343, 9.141, 4.211], [10.434, 0.403, 3.333], [7.174, 9.585, 6.651], [2.606, 4.126, 3.772], [7.679, 0.805, 4.315], [9.631, 6.08, 9.459], [3.731, 5.292, 0.135], [3.726, 9.146, 7.225], [10.618, 7.793, 4.123], [1.056, 2.375, 8.356], [1.666, 1.47, 5.628], [2.562, 2.553, 10.263], [5.717, 5.3, 2.477], [0.538, 3.801, 1.405], [1.517, 5.708, 8.606], [9.263, 9.789, 8.725], [6.163, 2.508, 3.172], [3.939, 2.902, 1.744], [9.245, 3.2, 10.013], [5.067, 7.824, 4.44], [3.723, 1.231, 7.628], [7.873, 9.007, 3.388], [5.998, 9.449, 9.019], [0.464, 8.085, 9.836], [5.211, 4.813, 5.216]], "Zn": [[6.914, 9.698, 1.713], [6.592, 8.889, 4.971], [0.136, 1.992, 6.587], [1.914, 2.976, 2.382], [7.762, 9.724, 9.833], [7.363, 4.601, 1.581], [5.952, 1.357, 9.925], [3.388, 8.134, 5.601], [8.715, 1.866, 0.619], [4.132, 8.977, 3.109], [1.616, 0.206, 4.263], [8.867, 7.285, 3.257], [1.382, 5.033, 4.908], [7.067, 7.065, 0.193], [0.444, 2.811, 10.419], [0.056, 10.091, 9.827], [6.103, 6.224, 4.237], [3.308, 6.21, 9.233], [9.847, 7.273, 0.407], [1.863, 7.846, 0.457], [4.427, 6.448, 1.507], [3.835, 0.91, 1.48], [5.911, 4.619, 8.872]], "Zr": [[4.58, 3.768, 3.565], [9.149, 5.153, 5.695], [5.347, 10.466, 7.294]]}}, "run_times": ["melt and quench on the learned potential PET-MAD-S 1.6 (with VASP's single points, to correct its pressure), 6 runs (98 to 100 atoms): 2,153 to 3,814 s each on 16 vCPUs (AMD EPYC).", "r²SCAN+rVV10 relaxation in VASP, 6 runs (98 to 100 atoms): 590 to 2,438 s each on 16 vCPUs (AMD EPYC).", "r²SCAN response to a field in VASP, 4 runs (98 to 100 atoms): 1,212 to 4,156 s each on 16 vCPUs (AMD EPYC, Intel Xeon).", "r²SCAN+rVV10 force constants in VASP, 4 runs (98 to 100 atoms): 967 to 2,176 s each on 16 vCPUs (AMD EPYC, Intel Xeon).", "r²SCAN+rVV10 elastic constants in VASP, 6 runs (98 to 100 atoms): 1,496 to 3,216 s each on 16 vCPUs (AMD EPYC).", "HSE06 levels in VASP, 4 runs (98 to 100 atoms): 226 to 370 s each on 16 vCPUs (AMD EPYC).", "r²SCAN optical spectrum in VASP, 4 runs (98 to 100 atoms): 1,317 to 1,960 s each on 16 vCPUs (AMD EPYC)."]}